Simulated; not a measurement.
{"formula": "Na2MnP2O7", "space_group": "P-1", "property": "phonon spectrum", "method": {"name": "harmonic phonons by finite displacements in r²SCAN+U", "program": "The DFT code for the forces and phonopy 4.13 for the interpolation, with our own scripts for the force constants and sums", "known_error": "In our tests of r²SCAN on magnetic insulators, mostly with a U, the highest optical frequency at Γ, without any longitudinal shift, was typically 1% from the measured one and at worst 35% (17 crystals), and the entropy, which lacks the spins' part, up to 22% too low (4)."}, "notes": ["The force constants are from frozen waves at 8 distinct wavevectors, on a superlattice that is at least 10 Å across.", "The LO–TO splitting is from Born charges and ε∞ found by perturbation theory with PBEsol+U, on the crystal as relaxed in PBEsol+U, with a U of 3.9 eV on Mn, so the longitudinal modes and the highest frequency are less sure than the rest.", "The optical frequencies at Γ are without the shift of the longitudinal modes.", "The sums over the modes are given whether or not the crystal survives to each temperature, and leave out anharmonicity, thermal expansion and the spins' part.", "An instability between the calculated wavevectors could be missed, as could a weak one to a uniform strain.", "The Debye temperature is that of a Debye spectrum with the same mean frequency, and can lie far from the usual one, which rests on the sound waves.", "The dispersion's lines are in the reciprocal axes of the conventional cell, and run from Γ up to the wave that doubles the primitive cell. A point with * is interpolated, which is least sure for the lowest branches, and can make a real mode imaginary. At ζ = 0 the longitudinal modes have their shift for that direction.", "Wavevectors q are in the reciprocal axes of the conventional cell.", "The remaining notes are on the crystal's structure and ground state.", "In our tests on oxides of divalent Mn or Ni, the gap in r²SCAN with a U was mostly too narrow, by up to 1.8 eV.", "r²SCAN+U can choose the wrong magnetic order, or give one to a crystal that really has none."], "values": {"has_imaginary_modes": false, "highest_frequency_cm-1": 1238, "optical_frequencies_at_gamma_cm-1": [56, 65, 71, 75, 88, 102, 109, 111, 114, 120, 134, 136, 139, 141, 157, 162, 171, 173, 181, 186, 194, 196, 201, 201, 212, 226, 228, 238, 240, 245, 258, 282, 286, 331, 332, 344, 352, 356, 366, 414, 419, 455, 460, 500, 513, 527, 538, 538, 552, 558, 570, 571, 582, 692, 702, 923, 940, 1008, 1022, 1027, 1036, 1080, 1087, 1089, 1095, 1145, 1152, 1170, 1199], "highest_longitudinal_frequency_at_gamma_cm-1": 1238, "frequencies_at_zone_boundary_cm-1": {"q = (0, 1/2, 1/2)": [26, 55, 59, 73, 78, 84, 95, 99, 103, 103, 109, 112, 135, 142, 146, 149, 155, 156, 157, 181, 185, 189, 192, 194, 202, 205, 210, 215, 217, 219, 225, 229, 247, 251, 257, 282, 338, 342, 349, 356, 366, 370, 418, 418, 453, 456, 507, 509, 526, 534, 545, 546, 568, 569, 574, 596, 693, 709, 936, 958, 1017, 1026, 1032, 1037, 1083, 1095, 1095, 1116, 1149, 1153, 1171, 1213], "q = (1/2, 1/2, 0)": [36, 39, 60, 73, 78, 87, 92, 99, 107, 111, 123, 125, 131, 138, 150, 154, 166, 169, 170, 175, 175, 182, 186, 193, 193, 199, 225, 229, 237, 240, 247, 248, 260, 260, 272, 282, 328, 338, 341, 348, 359, 362, 408, 414, 459, 461, 500, 504, 527, 539, 543, 558, 562, 567, 576, 582, 691, 708, 923, 930, 1013, 1019, 1027, 1032, 1068, 1091, 1111, 1140, 1161, 1170, 1180, 1210], "q = (0, 1/2, 0)": [42, 46, 61, 64, 68, 80, 90, 96, 102, 104, 115, 116, 121, 122, 136, 144, 144, 151, 168, 173, 185, 187, 194, 195, 202, 203, 213, 224, 224, 233, 239, 241, 248, 255, 262, 285, 329, 342, 346, 357, 363, 364, 414, 421, 449, 461, 505, 512, 534, 536, 540, 552, 566, 569, 572, 581, 695, 709, 946, 949, 1020, 1020, 1031, 1032, 1081, 1088, 1098, 1104, 1152, 1159, 1194, 1211], "q = (1/2, 0, 0)": [44, 50, 62, 68, 75, 88, 88, 100, 107, 109, 115, 119, 132, 136, 136, 153, 156, 160, 170, 170, 179, 182, 184, 187, 193, 200, 215, 217, 231, 242, 248, 255, 256, 262, 286, 286, 338, 338, 341, 353, 354, 359, 412, 412, 454, 467, 505, 510, 536, 537, 546, 548, 561, 566, 575, 582, 695, 699, 928, 932, 1017, 1018, 1030, 1032, 1082, 1083, 1119, 1132, 1154, 1162, 1165, 1230], "q = (1/2, 1/2, 1/2)": [44, 46, 74, 79, 84, 95, 99, 112, 120, 121, 123, 127, 137, 140, 143, 155, 157, 160, 171, 173, 180, 184, 189, 190, 197, 199, 208, 221, 224, 235, 237, 246, 254, 262, 276, 280, 331, 338, 350, 351, 357, 365, 407, 414, 456, 458, 502, 507, 531, 544, 550, 553, 557, 566, 579, 581, 695, 702, 924, 931, 1012, 1019, 1029, 1030, 1068, 1087, 1129, 1137, 1159, 1160, 1191, 1203], "q = (0, 0, 1/2)": [46, 55, 62, 65, 73, 76, 88, 90, 100, 104, 114, 116, 120, 122, 136, 146, 147, 154, 162, 168, 169, 180, 187, 191, 199, 203, 210, 214, 223, 227, 229, 234, 254, 260, 282, 287, 333, 341, 347, 351, 359, 371, 412, 418, 457, 460, 504, 513, 536, 538, 554, 554, 569, 571, 580, 586, 695, 699, 943, 945, 1008, 1023, 1034, 1037, 1080, 1087, 1092, 1097, 1154, 1167, 1203, 1206], "q = (1/2, 0, 1/2)": [56, 62, 69, 69, 84, 91, 93, 102, 104, 110, 122, 127, 134, 136, 144, 152, 157, 162, 168, 168, 175, 180, 187, 188, 191, 206, 209, 225, 225, 231, 237, 237, 249, 267, 285, 286, 332, 347, 347, 353, 358, 365, 406, 414, 452, 469, 507, 509, 522, 536, 546, 550, 567, 571, 580, 584, 690, 702, 921, 943, 1015, 1021, 1026, 1037, 1083, 1084, 1115, 1128, 1150, 1164, 1189, 1211]}, "dispersion_cm-1": {"(ζ, 0, 0)": {"ζ = 0": [0, 0, 0, 56, 65, 73, 75, 88, 104, 109, 111, 115, 120, 135, 136, 141, 142, 157, 162, 171, 176, 181, 186, 194, 196, 201, 211, 226, 227, 237, 240, 242, 259, 261, 286, 306, 331, 332, 344, 352, 358, 366, 414, 419, 455, 460, 501, 513, 530, 538, 539, 558, 562, 571, 573, 582, 693, 702, 933, 940, 1009, 1022, 1031, 1036, 1080, 1087, 1089, 1102, 1152, 1170, 1193, 1228], "ζ = 1/4*": [37, 48, 55, 60, 70, 83, 91, 93, 105, 107, 118, 124, 126, 130, 136, 142, 143, 152, 158, 165, 177, 184, 189, 192, 201, 208, 218, 221, 224, 240, 240, 247, 257, 264, 283, 295, 333, 337, 343, 350, 358, 363, 414, 415, 454, 464, 503, 512, 532, 538, 541, 558, 560, 566, 573, 583, 695, 700, 929, 939, 1012, 1020, 1030, 1035, 1081, 1085, 1110, 1111, 1155, 1161, 1183, 1229], "ζ = 1/2": [44, 50, 62, 68, 75, 88, 88, 100, 107, 109, 115, 119, 132, 136, 136, 153, 156, 160, 170, 170, 179, 182, 184, 187, 193, 200, 215, 217, 231, 242, 248, 255, 256, 262, 286, 286, 338, 338, 341, 353, 354, 359, 412, 412, 454, 467, 505, 510, 536, 537, 546, 548, 561, 566, 575, 582, 695, 699, 928, 932, 1017, 1018, 1030, 1032, 1082, 1083, 1119, 1132, 1154, 1162, 1165, 1230]}, "(0, ζ, 0)": {"ζ = 0": [0, 0, 0, 56, 66, 75, 75, 88, 105, 109, 111, 120, 124, 134, 136, 141, 144, 157, 162, 171, 173, 181, 186, 196, 196, 201, 212, 216, 226, 236, 240, 243, 258, 259, 286, 295, 332, 344, 345, 352, 356, 367, 414, 420, 455, 461, 501, 513, 530, 538, 540, 558, 561, 571, 576, 582, 694, 702, 930, 940, 1014, 1022, 1031, 1036, 1086, 1087, 1089, 1113, 1152, 1170, 1199, 1207], "ζ = 1/4*": [35, 44, 53, 60, 66, 73, 85, 93, 102, 105, 108, 119, 124, 130, 134, 141, 143, 152, 165, 175, 177, 185, 188, 194, 195, 207, 212, 218, 224, 231, 240, 245, 254, 257, 278, 291, 330, 342, 346, 354, 358, 367, 414, 421, 452, 461, 503, 512, 532, 537, 538, 561, 562, 566, 577, 579, 694, 706, 935, 948, 1016, 1022, 1031, 1034, 1081, 1089, 1093, 1110, 1151, 1167, 1196, 1209], "ζ = 1/2": [42, 46, 61, 64, 68, 80, 90, 96, 102, 104, 115, 116, 121, 122, 136, 144, 144, 151, 168, 173, 185, 187, 194, 195, 202, 203, 213, 224, 224, 233, 239, 241, 248, 255, 262, 285, 329, 342, 346, 357, 363, 364, 414, 421, 449, 461, 505, 512, 534, 536, 540, 552, 566, 569, 572, 581, 695, 709, 946, 949, 1020, 1020, 1031, 1032, 1081, 1088, 1098, 1104, 1152, 1159, 1194, 1211]}, "(0, 0, ζ)": {"ζ = 0": [0, 0, 0, 56, 71, 73, 75, 88, 102, 109, 111, 116, 120, 135, 136, 140, 141, 157, 163, 171, 173, 181, 186, 196, 197, 201, 211, 213, 226, 228, 240, 240, 259, 274, 286, 287, 331, 332, 344, 352, 356, 366, 414, 419, 455, 460, 505, 513, 538, 538, 549, 558, 569, 571, 578, 582, 692, 702, 940, 947, 1010, 1022, 1033, 1036, 1081, 1087, 1089, 1100, 1152, 1170, 1199, 1204], "ζ = 1/4*": [30, 32, 51, 65, 72, 80, 80, 90, 99, 101, 107, 119, 120, 124, 136, 143, 152, 157, 161, 168, 171, 177, 187, 194, 196, 203, 214, 218, 221, 228, 233, 238, 256, 268, 283, 287, 332, 336, 347, 353, 356, 368, 413, 419, 456, 460, 505, 513, 537, 539, 551, 557, 569, 571, 580, 584, 693, 700, 941, 946, 1009, 1023, 1034, 1037, 1081, 1087, 1090, 1099, 1153, 1169, 1201, 1205], "ζ = 1/2": [46, 55, 62, 65, 73, 76, 88, 90, 100, 104, 114, 116, 120, 122, 136, 146, 147, 154, 162, 168, 169, 180, 187, 191, 199, 203, 210, 214, 223, 227, 229, 234, 254, 260, 282, 287, 333, 341, 347, 351, 359, 371, 412, 418, 457, 460, 504, 513, 536, 538, 554, 554, 569, 571, 580, 586, 695, 699, 943, 945, 1008, 1023, 1034, 1037, 1080, 1087, 1092, 1097, 1154, 1167, 1203, 1206]}}, "density_of_states": {"bin_width_cm-1": 100, "percent_of_modes": [11, 24, 16, 8, 6, 14, 2, 1, 0, 3, 9, 7, 1]}, "mean_frequency_cm-1": 439, "mean_frequency_by_element_cm-1": {"Na": 164, "Mn": 190, "P": 639, "O": 496}, "debye_temperature_of_the_mean_frequency_K": 842, "widest_gap_cm-1": 212, "branch_groups": [{"branches": 36, "range_cm-1": [0, 315], "kinetic_energy_percent": {"O": 42, "Na": 33, "Mn": 16}}, {"branches": 6, "range_cm-1": [327, 371], "kinetic_energy_percent": {"O": 85, "P": 10}}, {"branches": 2, "range_cm-1": [406, 421], "kinetic_energy_percent": {"O": 97}}, {"branches": 2, "range_cm-1": [449, 469], "kinetic_energy_percent": {"O": 93}}, {"branches": 10, "range_cm-1": [499, 599], "kinetic_energy_percent": {"O": 73, "P": 26}}, {"branches": 2, "range_cm-1": [690, 709], "kinetic_energy_percent": {"P": 57, "O": 43}}, {"branches": 2, "range_cm-1": [921, 978], "kinetic_energy_percent": {"O": 82, "P": 18}}, {"branches": 4, "range_cm-1": [1008, 1049], "kinetic_energy_percent": {"O": 86, "P": 13}}, {"branches": 8, "range_cm-1": [1068, 1238], "kinetic_energy_percent": {"O": 58, "P": 42}}], "zero_point_energy_meV_per_atom": 81.6, "vibrational_free_energy_meV_per_atom": {"50 K": 81, "100 K": 79, "200 K": 69, "298 K": 51, "600 K": -36, "1000 K": -203}, "vibrational_entropy_J_per_K_mol_atoms": {"50 K": 1.9, "100 K": 6.0, "200 K": 14.0, "298 K": 20.3, "600 K": 34.2, "1000 K": 45.9}, "isochoric_heat_capacity_J_per_K_mol_atoms": {"50 K": 3.7, "100 K": 8.6, "200 K": 14.3, "298 K": 17.4, "600 K": 21.9, "1000 K": 23.7}, "isochoric_specific_heat_at_298_K_J_per_g_K": 0.761, "mean_on_site_force_constant_N_per_m": {"Na": 44, "Mn": 142, "P": 1025, "O": 348}, "rms_displacement_along_one_axis_at_298_K_Å": {"Na": 0.162, "Mn": 0.09, "P": 0.085, "O": 0.128}, "rms_displacement_along_one_axis_at_0_K_Å": {"Na": 0.076, "Mn": 0.045, "P": 0.043, "O": 0.065}, "rms_displacement_by_axis_at_298_K_Å": {"Na": {"a": 0.143, "b": 0.196, "c": 0.156}, "Mn": {"a": 0.091, "b": 0.082, "c": 0.088}, "P": {"a": 0.082, "b": 0.094, "c": 0.08}, "O": {"a": 0.127, "b": 0.124, "c": 0.127}}}, "structure": {"cell": {"a": 5.319, "b": 6.569, "c": 9.407, "alpha": 109.88, "beta": 95.32, "gamma": 106.5}, "sites": [["Na", "2i", 0.1275, 0.2827, 0.0367], ["Na", "2i", 0.349, 0.645, 0.7316], ["Mn", "2i", 0.0865, 0.0975, 0.3611], ["P", "2i", 0.2552, 0.6627, 0.3899], ["P", "2i", 0.4288, 0.8267, 0.1318], ["O", "2i", 0.0616, 0.7998, 0.4187], ["O", "2i", 0.1005, 0.406, 0.3303], ["O", "2i", 0.2644, 0.9878, 0.164], ["O", "2i", 0.2718, 0.0458, 0.8261], ["O", "2i", 0.3254, 0.6412, 0.9713], ["O", "2i", 0.3773, 0.6822, 0.2434], ["O", "2i", 0.4852, 0.744, 0.524]], "relaxed_in": "r²SCAN+U (U = 1.7 eV on Mn)", "starting_structure": "a calculated one from the Materials Project"}, "ground_state": {"method": "r²SCAN+U", "program": "dft", "energy_above_hull_meV_per_atom": 3, "magnetic_order": "antiferromagnetic"}, "notes_on_the_results": {"notes": ["The zone's boundary is listed only where a wave doubles the cell. The softest mode there has 61% of its kinetic energy on O and 30% on Na. O moves furthest.", "The forces are those of its calculated antiferromagnetic order at 0 K."]}, "run_times": {"this_property": ["r²SCAN+U single point, 334 runs (spin-polarised): from 24 s (48 atoms, 24 k-points) to 3.8 min (96 atoms, 12 k-points) on 16 vCPUs, summing to 7.0 h.", "PBEsol+U single point, 2 runs (48 atoms, spin-polarised): 21 s (24 k-points) and 36 s (72 k-points) on 16 vCPUs (AMD EPYC).", "PBEsol+U relaxation (48 atoms, 24 k-points, spin-polarised, 9 steps): 56 s on 16 vCPUs (AMD EPYC).", "PBEsol+U single point with band energies, 2 runs (48 atoms, 72 k-points, spin-polarised): 96 s (bands at 29 k-points) and 98 s (bands at 77 k-points) on 16 vCPUs.", "PBEsol+U DFPT permittivity and Born charges with their ground state (48 atoms, 24 k-points, further k-points of its own for the field's response, spin-polarised): 3.0 min on 16 vCPUs (Intel Xeon).", "phonopy, phonon spectrum and thermal properties from given force constants (24 atoms): 13 s on 4 vCPUs (AMD EPYC).", "phonopy, phonon density of states from given force constants (24 atoms): 6 s on 4 vCPUs (AMD EPYC).", "phonopy, phonon dispersion from given force constants (24 atoms): 2 s on 4 vCPUs (AMD EPYC).", "Together these used 114 vCPU-hours."]}}